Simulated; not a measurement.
{"formula": "TaCu4Au5", "space_group": "P4/mmm", "property": "electric field gradients and quadrupole couplings", "method": {"name": "r²SCAN", "program": "dft", "known_error": "These runs use's own PAW data, which differ from the ground state's."}, "notes": ["The gradients are for atoms at rest. Vzz is the tensor's principal value of largest size. A coupling is the size of eQVzz/h, for the isotope's tabulated quadrupole moment Q (Stone, IAEA, INDC(NDS)-0833, 2021). A site's number counts its element's sites in the structure's order.", "Spin–orbit coupling is left out, which can move the gradients at and beside Ta and Au. In our tests it moved some heavy elements' by next to nothing, and Bi's in Bi₂Se₃ by over half.", "At Ta, Cu1 and Cu2, a coarser mesh of k-points may change the gradient by up to a quarter, or by 0.04 × 10²¹ V/m² where it is small."], "structure": {"cell": {"a": 2.911, "c": 17.799}, "sites": [["Ta", "1a", 0, 0, 0], ["Cu", "2g", 0, 0, 0.2111], ["Cu", "2g", 0, 0, 0.4035], ["Au", "1d", 0.5, 0.5, 0.5], ["Au", "2h", 0.5, 0.5, 0.1124], ["Au", "2h", 0.5, 0.5, 0.307]], "relaxed_in": "r²SCAN", "starting_structure": "a calculated one from the Alexandria database"}, "values": {"sites": {"Ta": {"Vzz_1e21_V_per_m2": 14.0, "asymmetry": 0.0, "isotope": "181Ta", "quadrupole_coupling_size_MHz": 1076, "highest_NQR_line_MHz": 230}, "Cu1": {"Vzz_1e21_V_per_m2": 0.23, "asymmetry": 0.0, "isotope": "63Cu", "quadrupole_coupling_size_MHz": 1.24, "highest_NQR_line_MHz": 0.618}, "Cu2": {"Vzz_1e21_V_per_m2": -0.57, "asymmetry": 0.0, "isotope": "63Cu", "quadrupole_coupling_size_MHz": 3.04, "highest_NQR_line_MHz": 1.52}, "Au1": {"Vzz_1e21_V_per_m2": 6.2, "asymmetry": 0.0, "Vzz_axis": "along c", "isotope": "197Au", "quadrupole_coupling_size_MHz": 82.0, "highest_NQR_line_MHz": 41.0}, "Au2": {"Vzz_1e21_V_per_m2": -7.79, "asymmetry": 0.0, "Vzz_axis": "along c", "isotope": "197Au", "quadrupole_coupling_size_MHz": 103, "highest_NQR_line_MHz": 51.5}, "Au3": {"Vzz_1e21_V_per_m2": 3.77, "asymmetry": 0.0, "Vzz_axis": "along c", "isotope": "197Au", "quadrupole_coupling_size_MHz": 49.8, "highest_NQR_line_MHz": 24.9}}}, "ground_state": {"method": "r²SCAN", "program": "dft", "energy_above_hull_meV_per_atom": 22, "magnetic_order": "none"}, "notes_on_the_results": {"notes": ["By Löwdin's projections in the DFT code, Au1's d orbitals hold 9.76 electrons, and dxy + dx²−y² − (dxz + dyz)/2 − dz² is −0.01, with z along the axis of Vzz; Au2's d orbitals hold 9.61 electrons, and dxy + dx²−y² − (dxz + dyz)/2 − dz² is +0.03, with z along the axis of Vzz; Au3's d orbitals hold 9.77 electrons, and dxy + dx²−y² − (dxz + dyz)/2 − dz² is −0.01, with z along the axis of Vzz. These counts move charge from anions to cations, so they compare only between sites with like neighbours, and to about 0.03 electron. A positive imbalance makes Vzz more positive, but uneven p orbitals, which aren't counted, often outweigh it.", "The gradient at Au1, Au2 and Au3 is less sure than the known error says. Those of linear gold(I) were 11 to 38% too small, and those of square-planar gold(III) up to 1.9 mm/s off, most of all where the measured one is near zero."]}, "run_times": {"this_property": ["r²SCAN single point with electric field gradients (10 atoms, 2,646 k-points): 97 s on 4 vCPUs (Intel Xeon).", "r²SCAN single point with electric field gradients on a coarser k-mesh as a check (10 atoms, 1,296 k-points): 62 s on 4 vCPUs (Intel Xeon).", "r²SCAN single point (10 atoms, 576 k-points): 44 s on 4 vCPUs (AMD EPYC).", "Together these used 14 vCPU-minutes."]}}